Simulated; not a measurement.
{"material": "amorphous B₅₁Si₄₉ oxide", "nominal_atomic_percent": {"B": 18.58, "O": 63.57, "Si": 17.85}, "how_its_cells_were_made": "The learned potential PET-MAD-S 1.6 cooled 6 melts of about 97 atoms (starting temperature 4300 to 4500 K) at 120 K/ps, with its pressure corrected to DFT's, to 45% of their starting temperature, and then to 300 K in a few ps. VASP, in r²SCAN+rVV10 without spin, then relaxed each glass's atoms and volume at 0 K. Springs kept the hot anions from pairing. So fast a quench leaves more disorder than a real glass has, and the composition may really crystallise or unmix.", "caution": "Some of these results are doubtful; see the notes after them.", "cell": "Number 3 of 6. One cell's values scatter about the glass's.", "atoms_in_the_cell": {"B": 18, "O": 61, "Si": 17}, "structure": {"method": "A learned potential's quench, last relaxed in r²SCAN+rVV10 by our DFT code.", "cubic_cell_side_angstrom": 11.106, "positions_angstrom": {"B": [[4.88, 0.59, 8.77], [4.15, 6.59, 2.92], [5.41, 3.64, 4.66], [6.52, 0.98, 0.16], [10.93, 10.45, 2.67], [2.08, 3.68, 1.4], [9.61, 1.87, 10.74], [4.85, 6.08, 5.33], [8.96, 7.45, 10.94], [9.98, 1.94, 6.32], [1.48, 5.91, 0.26], [1.23, 2.1, 5.98], [9.21, 1.82, 4.11], [6.68, 2.15, 9.08], [7.38, 4.58, 3.39], [4.39, 7.93, 6.7], [4.04, 1.85, 3.82], [1.16, 6.44, 9.06]], "O": [[9.89, 10.74, 1.83], [9.25, 2.01, 0.95], [4.59, 2.56, 4.83], [5.15, 1.17, 0.28], [4.46, 2.11, 2.56], [2.98, 9.01, 11.08], [9.33, 7.44, 7.66], [3.0, 3.01, 0.62], [2.42, 9.52, 4.37], [5.12, 4.77, 5.36], [2.21, 1.81, 6.87], [7.27, 0.3, 1.09], [0.45, 9.64, 10.61], [3.64, 7.6, 2.17], [5.43, 1.83, 8.6], [9.92, 0.62, 10.25], [1.34, 3.11, 5.07], [1.45, 5.53, 10.05], [0.49, 6.03, 7.97], [7.18, 1.58, 10.23], [8.47, 4.9, 4.11], [9.32, 9.31, 5.87], [5.12, 6.81, 6.45], [11.05, 4.89, 3.68], [10.35, 2.36, 3.56], [9.65, 3.01, 10.01], [9.8, 7.23, 4.19], [6.1, 8.06, 9.47], [1.0, 0.46, 8.87], [5.54, 3.67, 0.69], [8.34, 1.17, 3.3], [7.15, 5.2, 2.19], [3.57, 0.36, 8.57], [1.57, 7.75, 9.18], [1.52, 3.05, 2.47], [9.16, 4.99, 8.42], [5.86, 6.26, 0.2], [4.33, 6.78, 4.26], [4.98, 9.02, 7.28], [3.64, 10.24, 2.19], [5.47, 8.85, 0.83], [3.07, 7.94, 6.39], [1.96, 10.28, 6.84], [7.59, 9.42, 7.8], [8.94, 1.89, 5.45], [9.91, 2.6, 7.49], [10.06, 5.42, 6.05], [9.98, 6.99, 10.46], [5.71, 10.66, 9.12], [7.47, 3.02, 8.41], [3.07, 0.9, 4.05], [1.72, 4.99, 1.22], [0.07, 1.35, 5.99], [0.59, 8.27, 5.73], [7.87, 7.98, 0.32], [1.26, 7.23, 0.62], [10.67, 9.62, 3.7], [1.1, 10.94, 2.51], [4.53, 5.4, 2.34], [6.5, 3.62, 3.84], [10.1, 9.88, 8.39]], "Si": [[8.69, 0.73, 1.77], [10.05, 6.0, 7.55], [9.11, 9.02, 7.46], [3.92, 8.93, 1.3], [5.77, 5.12, 1.33], [10.92, 10.7, 9.53], [9.85, 5.64, 4.48], [6.28, 7.79, 11.03], [1.52, 8.44, 10.66], [0.5, 3.37, 3.69], [9.03, 3.4, 8.58], [2.18, 0.46, 7.78], [2.01, 9.02, 5.85], [10.36, 8.59, 4.86], [6.11, 9.27, 8.39], [4.48, 2.46, 1.01], [2.53, 10.69, 3.28]]}}, "density": {"method": "The volume that VASP's r²SCAN+rVV10 gave after the learned potential's quench.", "known_error": "It was 4% from the measured density (root mean square) in 45 oxide glasses and dense films.", "g_per_cm3": 2.0}, "thermal_conductivity": {"method": "Calculated by the harmonic theory of Allen and Feldman, in r²SCAN+rVV10 without spin, by our plane-wave PAW DFT code. That relaxed the cell's atoms again at its volume, to 0.003 eV/Å, and found its force constants by perturbation theory, at 500 eV and Γ. They were interpolated to 4×4×4 wavevectors, with the long-ranged forces of the Born charges. A mode's diffusivity sums its couplings to the others by the heat flux, and we gave that sum's delta function a Gaussian's standard deviation of 1.8 meV, which is four spacings of the lower half of the modes. The modes have Bose–Einstein statistics, and the structure is frozen at every temperature. Anharmonicity, the long free paths of sound waves, any electrons' heat and a film's interfaces are left out.", "known_error": "It usually reads low, and it failed its check on films. For about 55 bulk oxide glasses at room temperature, it gave a median 0.8 of the measured value, and 0.65 to 1.1 for eight in ten. About a quarter of those were measured as diffusivities, which we multiplied by our own heat capacities. For 19 oxide and nitride films the median was 0.8 too, but that range was 0.5 to 1.6, and it predicted the changes between one laboratory's films no better than assuming none. In–Zn and In–Ga–Zn oxides read 0.45 to 0.75, and no oxide of Hf or Zr could be checked. Other temperatures are nearly unchecked, and the cold values can be much lower still, as Si₃N₄'s was at 100 K.", "cautions": ["Some of these results are doubtful; see the notes after them."], "at_300_k_w_per_m_k": 0.693, "along_x_y_and_z_at_300_k_w_per_m_k": [0.742, 0.648, 0.69], "by_temperature_w_per_m_k": {"100 K": 0.35, "150 K": 0.476, "200 K": 0.568, "250 K": 0.638, "300 K": 0.693, "400 K": 0.774, "500 K": 0.83, "600 K": 0.87}, "notes_on_the_results": {"cautions": ["In this cell, some interpolated modes away from Γ are imaginary, and are left out."]}}, "dielectric_response": {"method": "Perturbation theory in r²SCAN+rVV10 by our DFT code, on a shifted 2×2×2 mesh, with the ions' part from the harmonic modes at Γ. One soft mode can dominate that part in a cell.", "known_error": "These weren't themselves checked against measurements. In 356 oxide cells both constants were a median 2% above those of a method in VASP, whose static constant erred by about 25% against measured oxides. That one was 1.6 to 1.8 times too high for five of nine films with much La or Zr, and only 0.4 to 0.6 of the four highest measured constants, those of Nb₂O₅, SrTa₂O₆, LaLuO₃ and a bismuth borate.", "electronic_dielectric_constant": 2.11, "static_dielectric_constant": 3.55, "mean_born_charges_e": {"B": 2.18, "O": -1.55, "Si": 3.27}}, "notes_on_the_results": {"caution": ["In this cell, as last relaxed in r²SCAN+rVV10 by our DFT code, boron has only two neighbours within 2 Å at 1 of 18 sites. The learned potential's fast quench often leaves such atoms, which a real glass needn't have. In r²SCAN+rVV10, cells with them typically have a harmonic mode at 1,800 to 2,100 cm⁻¹, which cells without them lack."]}, "run_times": ["r²SCAN+rVV10 relaxation, perturbation theory with a field and Allen–Feldman sums in our DFT code (96 atoms): 415 s on 16 vCPUs (AMD EPYC)."]}